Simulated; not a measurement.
{"formula": "Zr2ZnGa9", "space_group": "P4/mmm", "property": "optical response and colour of a metal", "method": {"name": "r²SCAN", "program": "dft", "known_error": "In our tests on 21 metals, its reflectance near 633 nm missed the measured one by 4 percentage points in the median, but by 19 to 28 in copper, TiN and AuAl₂, and in an earlier test by 38 in VN."}, "notes": ["The spectrum is that of independent particles, without local fields or spin–orbit coupling. The free electrons' damping isn't calculated, but taken as 0.1 eV. The transitions between bands are smeared by 0.1 eV, and their lifetimes, which would smooth peaks and dips, are left out.", "A reflectance is a flat surface's at normal incidence, and the colour is that of its mirror reflection in daylight. They and ε are means over polarisations. The film is free-standing and has that mean ε, and the sunlight is AM1.5G. The sphere is far smaller than the wavelength, and a value for a range is a mean over photon energy.", "The lowest plasmon is taken as the first energy at which ε₁ rises through zero with an ε₂ under 2, or under 5 if that zero is sharp. The strongest peak of energy loss can lie far higher. Over 8 eV ε₁ often grazes zero, so the plasmon can be many eV wide, and another zero could have counted. Its energy hasn't been tested against measurement."], "structure": {"cell": {"a": 4.039, "c": 12.569}, "sites": [["Zr", "2g", 0, 0, 0.3398], ["Zn", "1a", 0, 0, 0], ["Ga", "1c", 0.5, 0.5, 0], ["Ga", "2e", 0, 0.5, 0.5], ["Ga", "2h", 0.5, 0.5, 0.3328], ["Ga", "4i", 0, 0.5, 0.162]], "relaxed_in": "r²SCAN", "starting_structure": "a calculated one from the Alexandria database"}, "values": {"unscreened_plasma_energy_of_free_electrons_eV": 5.97, "least_unscreened_plasma_energy_over_polarisations_eV": 5.36, "polarisation_of_plasmon_and_onset": "across c", "lowest_plasmon_eV": 14.74, "interband_onset_eV": null, "reflectance_percent": {"450 nm": 72, "550 nm": 69, "633 nm": 71, "650 nm": 72}, "permittivity_at_633_nm": {"ε1": -16, "ε2": 33}, "interband_ε2": {"0.5 eV": 146, "0.75 eV": 88, "1 eV": 54, "1.25 eV": 46, "1.5 eV": 41, "2 eV": 32, "3 eV": 17, "5 eV": 7.2}, "plasmonic_quality_−ε1/ε2_at_633_nm": 0.49, "colour_CIELAB": {"L*": 87, "a*": 1, "b*": -1, "C*": 2}, "sunlight_absorbed_by_an_opaque_piece_percent": 25, "daylight_through_a_10_nm_film_percent": 12, "width_of_hyperbolic_range_eV": 0.0, "absorption_of_a_small_sphere_in_water_um2_per_um3": {"400 to 700 nm": 8.5, "700 to 1350 nm": 2.6}, "mean_interband_ε2_from_800_to_2500_nm": 68}, "ground_state": {"method": "r²SCAN", "program": "dft", "energy_above_hull_meV_per_atom": 114, "magnetic_order": "none"}, "notes_on_the_results": {"notes": ["The free electrons' plasma energy is 5.97 eV (6.3 across c and 5.4 along c). The plasmon is given for light polarised across c, where the crystal conducts best. With the transitions between bands, the lowest plasmon lies at 14.74 eV, where that polarisation's ε₁ rises through zero and ε₂, with the free electrons' part, is 0.18.", "For light polarised across c, the ε₂ of the transitions between bands is already over 1 at 0.3 eV, the lowest energy that is looked at, so no onset is given. A clear window, in which it stays under 1 just above the plasmon, is looked for only where the plasmon lies under 5 eV.", "At 633 nm, depending on the polarisation, it reflects 70% across c and 74% along c, a contrast of 4 points.", "The absorption of a small sphere of it in water has no strong, clear peak between 0.5 and 5 eV, but rises to 51 μm² per μm³ by 5 eV. The sphere's plasmon needs ε₁ near −3.5 and a small ε₂."]}, "run_times": {"this_property": ["r²SCAN single point with independent-particle optics (12 atoms, 288 k-points, 151 bands, k·p interpolation between the k-points): 1.8 min on 4 vCPUs (AMD EPYC)."]}}